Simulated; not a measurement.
{"formula": "ScNiZn11", "space_group": "C2/m", "property": "orbital make-up of the electronic states", "method": {"name": "r²SCAN, with Löwdin's projections of the states", "program": "our DFT code", "known_error": "In our tests on 61 crystals, our DFT code and VASP agreed within 0.05 eV on a centre and 1 point on a share nine times in ten, but another choice of orbitals often changes a share by 10 to 60% of itself, and typically moves a centre by 0.1 eV, or by 0.3 for an early metal's d and 0.7 for a metal's p."}, "notes": ["Our DFT code projects the states on free atoms' orbitals, made orthogonal by Löwdin's method, and our own script averages over energy, so counts and shares are approximate.", "A shell's centre is the mean energy of the middle 80% of its filled states, over all its element's atoms, and its marks are the means around their 10% and 90% points. Its count includes its share of the bonds, so a formally empty shell has one too.", "In our tests against measurement (in arXiv:1505.05245 and arXiv:2007.11150), r²SCAN put the d states of Zn and Cd 1.6 to 3.2 eV too high.", "Energies are from the Fermi level, and states are counted down to −12 eV, or −17 for Sc 3d and Zn 3d. A shell may have gaps between its marks, so its centre is a mean and needn't be a level. Weight in a distant band can pull a mark far out, and the centre too.", "Densities of states are of both spins, and are converged to about 5%, except beside narrow peaks and in dips. Those at the Fermi level are averaged over about 0.1 eV, so beside a steep edge they take in its tail.", "The d shell of Sc is wide enough to take in part of the neighbours' states, so its weight in the filled states and at the Fermi level can be too high."], "caution": "Some of these results are doubtful; see the notes after them.", "structure": {"cell": {"a": 4.97, "b": 12.255, "c": 6.589, "beta": 112.15}, "sites": [["Sc", "2a", 0, 0, 0], ["Ni", "2c", 0, 0, 0.5], ["Zn", "2d", 0, 0.5, 0.5], ["Zn", "4e", 0.25, 0.25, 0], ["Zn", "8j", 0.1144, 0.3947, 0.2161], ["Zn", "8j", 0.163, 0.1709, 0.3552]], "relaxed_in": "r²SCAN", "starting_structure": "a calculated one from the Alexandria database"}, "values": {"filled_shells": {"Sc 3d": {"electrons_per_atom": 2.3, "centre_eV": -1.59, "lower_mark_eV": -5.8, "upper_mark_eV": -0.2}, "Ni 3d": {"electrons_per_atom": 9.1, "centre_eV": -1.86, "lower_mark_eV": -3.1, "upper_mark_eV": -0.9}, "Zn 3d": {"electrons_per_atom": 10.0, "centre_eV": -7.74, "lower_mark_eV": -8.5, "upper_mark_eV": -7.1}}, "states_at_the_fermi_level_per_eV_per_atom": 0.38, "mean_states_per_eV_per_atom_in_ranges_from_the_fermi_level": {"−1.5 to 0 eV": 0.46, "−0.3 to 0 eV": 0.38, "0 to 0.3 eV": 0.31, "0 to 1.5 eV": 0.26}, "shares_at_the_fermi_level_percent": {"Sc 3d": 26, "Ni 3d": 15, "Zn 3d": 2, "the rest": 57}, "states_at_the_fermi_level_per_eV_per_atom_of_its_element": {"Sc 3d": 1.26, "Ni 3d": 0.75, "Zn 3d": 0.009}}, "ground_state": {"method": "r²SCAN", "program": "our DFT code", "energy_above_hull_meV_per_atom": 10, "magnetic_order": "none"}, "notes_on_the_results": {"notes": ["Within 1.5 eV of the Fermi level the density of states, per eV and atom and averaged over about 0.1 eV, is highest (0.61) at −1.25 eV. Within 1.5 eV of the Fermi level it is lowest (0.17) at the upper end of that range.", "The rest of the states lies in shells that aren't named, such as most elements' outer s, or in no orbital, as between the atoms. At the Fermi level it is so large that the named shells are a poor description. Most metals' empty p shells aren't projected on, so their neighbours' counts and shares take in part of that weight."]}, "run_times": {"this_property": ["Our DFT code, r²SCAN single point with density of states (13 atoms, 384 k-points, 2,475-point k-mesh for the density of states): 77 s on 16 vCPUs (AMD EPYC)."]}}